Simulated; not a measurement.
{"formula": "C16H24Cl2N2O4", "space_group": "P-1", "property": "band gap", "method": {"name": "HSE06, without phonons or spin–orbit coupling, but for the values that name the coupling", "program": "dft", "known_error": ""}, "notes": ["Coordinates of k are in the reciprocal axes of the conventional cell."], "values": {"band_gap_eV": 2.61, "gap_type": "direct", "valence_top_at": "zone-boundary point k = (0, 0, 0.5)", "conduction_bottom_at": "zone-boundary point k = (0, 0, 0.5)", "least_direct_gap_eV": 2.61, "band_gap_with_spin_orbit_eV": 2.61}, "structure": {"cell": {"a": 5.095, "b": 8.584, "c": 10.194, "alpha": 113.84, "beta": 94.91, "gamma": 95.25}, "sites": [["C", "2i", 0.0266, 0.2919, 0.0702], ["C", "2i", 0.0586, 0.1664, 0.625], ["C", "2i", 0.0822, 0.1848, 0.1555], ["C", "2i", 0.1688, 0.8718, 0.4987], ["C", "2i", 0.2112, 0.0365, 0.6147], ["C", "2i", 0.2132, 0.2994, 0.3096], ["C", "2i", 0.2737, 0.4079, 0.075], ["C", "2i", 0.4658, 0.403, 0.3045], ["H", "2i", 0.0472, 0.7895, 0.0435], ["H", "2i", 0.0781, 0.3869, 0.3691], ["H", "2i", 0.1013, 0.8909, 0.8432], ["H", "2i", 0.1249, 0.6272, 0.8838], ["H", "2i", 0.2165, 0.0931, 0.1015], ["H", "2i", 0.2277, 0.4969, 0.0275], ["H", "2i", 0.2649, 0.2226, 0.3685], ["H", "2i", 0.274, 0.595, 0.2852], ["H", "2i", 0.3973, 0.6822, 0.7544], ["H", "2i", 0.4202, 0.3315, 0.0166], ["H", "2i", 0.4301, 0.5105, 0.5897], ["H", "2i", 0.4255, 0.4122, 0.77], ["O", "2i", 0.0898, 0.3147, 0.7262], ["O", "2i", 0.2991, 0.7534, 0.4885], ["N", "2i", 0.4002, 0.5118, 0.2266], ["Cl", "2i", 0.473, 0.078, 0.7519]], "relaxed_in": "r²SCAN+rVV10", "starting_structure": "a measured one from the Crystallography Open Database"}, "ground_state": {"method": "r²SCAN+rVV10", "program": "dft", "energy_above_hull_meV_per_atom": 199, "band_gap_eV": 1.83, "magnetic_order": "none"}, "notes_on_the_results": {"notes": ["The valence bands are as high at a point near k = (0.07, 0.35, −0.67), to within 0.01 eV.", "Spin–orbit coupling doesn't change the gap in r²SCAN on this structure, and so is taken not to change HSE06's."]}, "run_times": {"this_property": ["HSE06 single point with band energies (48 atoms, 30 k-points, bands at 8 k-points): 27 s on 32 vCPUs (AMD EPYC).", "r²SCAN single point, 2 runs (48 atoms): 7 s (30 k-points) and 20 s (112 k-points) on 16 vCPUs (AMD EPYC).", "r²SCAN single point with band energies, 2 runs (48 atoms, 30 k-points): 13 s (bands at 46 k-points) and 17 s (bands at 113 k-points) on 16 vCPUs (AMD EPYC).", "r²SCAN+SOC single point with band energies (48 atoms, 30 k-points, with a search for the band edges over many further k-points): 26 s on 16 vCPUs (AMD EPYC).", "Together these used 37 vCPU-minutes.", "Of these, the runs added for a study of the band edges with spin–orbit coupling (methods run: r²SCAN, r²SCAN+SOC) used 22 vCPU-minutes.", "A calculation may also rest on runs that weren't added for it."]}}